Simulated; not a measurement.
{"material": "amorphous Si₈₉B₁₁ oxynitride with 62% N", "family": "silicate glasses and oxynitrides", "design": {"base": "Si", "second": "B", "second_percent": 11, "third": null, "third_percent": 0, "fourth": null, "fourth_percent": 0, "nitrogen": 62}, "nominal_atomic_percent": {"B": 4.43, "N": 37.05, "O": 22.71, "Si": 35.82}, "method": "One cell of this glass, which learned potentials quenched from the melt and DFT then relaxed. One cell's values scatter about the glass's. Springs kept the hot anions from pairing. So fast a quench leaves more disorder than a real glass has, and the composition may really crystallise or unmix. VASP then calculated the cells in r²SCAN+rVV10 at one k-point, without spin. A learned potential proposes how the ions follow a strain or a field, and directions in which it slides are pinned. That can leave one cell's modulus a fifth too high. The moduli are Voigt's averages, an upper bound. Neighbours are counted within 1.32 times the cation's usual distance to its three nearest anions, and their means are over the cations. The mean bond length averages each kind of bond's median. The formation energy is from the elements' crystals and molecules, with no correction. The electrons' responses are plain r²SCAN's. The spectrum is of independent electrons on a finer mesh, with the empty bands raised by HSE06's shift. Tauc's line is fitted where α is 30,000 to 200,000 per cm, and no gap is given where it ends well below the cells' lowest transitions. The index is at 633 nm, from ε∞ in a finite field, with that spectrum's dispersion.", "check_against_measurements": {"summary": "Against measurements on dense films and bulk glasses of oxides and oxynitrides, this method's mean error, and its root-mean-square error in a change, were: density 1% low and 5% (45 cases); Young's modulus 18% low and 21% (29 cases); index 1% high and 3% (34 cases); dielectric constant κ 3% low and 37% (76 cases); Tauc gap 13% low and 23% (31 cases, and 1 with no value). Over amorphous materials of all sorts, they were 1% high and 2% for 50 bond lengths, and 1% high and 13% for 53 coordination numbers. No formation energy or thermal conductivity was compared.", "properties": {"density": {"bar": "met", "least_change_taken_as_resolved": "12%"}, "Young's modulus": {"bar": "missed, with an error in a change of 21% (23% among films), against a bar of 11% and 64% for predicting no change", "least_change_taken_as_resolved": "26%"}, "refractive index": {"bar": "missed, with an error in a change of 4.1% among films, against a bar of 3.5% and 19% for predicting no change", "least_change_taken_as_resolved": "7%"}, "dielectric constant κ": {"bar": "missed, with an error in a change of 37% (45% among films), against a bar of 15% and 90% for predicting no change", "least_change_taken_as_resolved": "57%"}, "Tauc gap": {"bar": "missed, with an error in a change of 23%, against a bar of 9% and 39% for predicting no change", "least_change_taken_as_resolved": "26%"}, "mean bond length": {"bar": "missed, with an error in a change of 2.7% among films, against a bar of 2% and 22% for predicting no change", "least_change_taken_as_resolved": "4%"}, "mean coordination number": {"bar": "missed, with an error in a change of 13% (15% among films), against a bar of 10% and 69% for predicting no change", "least_change_taken_as_resolved": "17%"}}}, "atoms_in_the_cell": {"B": 4, "N": 36, "O": 22, "Si": 35}, "density_g_per_cm3": 2.94, "youngs_modulus_gpa": 213.291, "mean_coordination": 3.974, "mean_bond_length_angstrom": 1.693, "formation_energy_ev_per_atom": -1.658, "static_dielectric_constant": 7.287, "refractive_index": 1.873, "tauc_gap_ev": 4.853, "bulk_modulus_gpa": 140.639, "shear_modulus_gpa": 85.506, "electronic_dielectric_constant": 3.428, "hse06_gap_between_levels_at_gamma_ev": 4.47, "failures": [], "structure_from_the_learned_potential": {"cubic_cell_side_angstrom": 10.225, "positions_angstrom": {"B": [[3.189, 6.551, 0.999], [6.899, 2.022, 5.889], [2.788, 1.81, 6.015], [2.684, 7.277, 3.414]], "N": [[4.101, 10.221, 3.345], [1.006, 3.303, 9.2], [1.682, 7.878, 8.801], [9.063, 4.545, 0.636], [0.561, 0.257, 9.201], [4.816, 2.441, 2.261], [9.515, 6.883, 7.037], [9.308, 8.048, 9.598], [6.023, 4.46, 0.709], [7.354, 2.376, 1.254], [8.306, 8.126, 4.83], [5.208, 9.368, 5.793], [3.265, 2.269, 4.782], [0.705, 4.259, 2.572], [2.363, 1.539, 7.213], [5.641, 5.358, 8.264], [6.792, 7.724, 7.358], [9.945, 1.804, 7.136], [8.765, 9.566, 7.462], [4.17, 6.7, 10.138], [3.423, 7.459, 2.173], [3.789, 3.724, 9.637], [5.444, 9.402, 0.964], [7.545, 3.69, 3.255], [2.767, 5.451, 8.125], [1.305, 6.813, 3.34], [5.659, 8.286, 3.602], [8.14, 0.11, 0.159], [2.055, 5.6, 0.723], [8.858, 4.297, 7.701], [7.818, 8.323, 1.949], [9.814, 4.796, 4.929], [6.853, 0.448, 2.973], [5.069, 4.506, 4.177], [7.325, 5.501, 5.787], [8.013, 2.86, 5.611]], "O": [[10.028, 1.891, 1.25], [3.187, 9.967, 9.873], [6.964, 1.813, 7.272], [4.124, 7.991, 7.765], [2.399, 4.824, 4.798], [5.989, 1.549, 4.95], [7.095, 6.667, 10.222], [2.129, 1.826, 2.364], [0.204, 5.656, 9.276], [10.141, 9.198, 3.02], [8.721, 2.518, 9.242], [4.225, 3.763, 6.634], [1.332, 8.744, 1.074], [5.151, 1.653, 10.0], [8.724, 0.432, 5.023], [3.142, 7.738, 4.598], [10.059, 2.246, 3.828], [9.767, 6.774, 1.566], [5.581, 9.948, 8.539], [7.16, 6.116, 3.199], [0.46, 9.509, 5.616], [4.981, 6.573, 5.854]], "Si": [[3.547, 1.625, 3.164], [1.046, 1.76, 8.257], [3.813, 3.963, 5.044], [8.972, 3.351, 4.354], [7.581, 4.056, 1.399], [8.305, 8.085, 6.665], [9.175, 9.682, 9.137], [4.785, 0.101, 9.885], [8.626, 1.704, 0.443], [6.208, 6.182, 6.877], [9.496, 9.324, 4.474], [5.65, 10.224, 4.298], [9.653, 0.346, 6.396], [1.698, 9.319, 9.783], [2.251, 4.503, 9.52], [6.62, 4.932, 4.248], [0.127, 7.115, 8.553], [5.469, 8.853, 7.402], [4.914, 3.058, 0.58], [8.372, 7.39, 0.632], [5.698, 5.848, 9.941], [9.624, 4.095, 9.213], [0.366, 5.277, 1.238], [0.592, 7.955, 2.258], [7.074, 9.788, 1.468], [8.44, 2.669, 7.326], [0.667, 2.524, 2.457], [8.97, 5.359, 6.361], [1.026, 5.179, 4.021], [7.296, 7.692, 3.471], [4.684, 7.918, 5.034], [4.193, 4.446, 8.079], [6.515, 2.126, 2.736], [4.538, 8.846, 2.319], [3.188, 7.021, 8.654]]}}, "structure_relaxed_by_dft": {"cubic_cell_side_angstrom": 10.207, "positions_angstrom": {"B": [[3.185, 6.53, 1.002], [6.876, 2.039, 5.869], [2.79, 1.797, 6.016], [2.678, 7.265, 3.422]], "N": [[4.087, 10.196, 3.335], [0.996, 3.297, 9.184], [1.68, 7.861, 8.78], [9.033, 4.55, 0.636], [0.556, 0.255, 9.176], [4.8, 2.442, 2.276], [9.506, 6.864, 7.024], [9.294, 8.029, 9.578], [6.003, 4.462, 0.716], [7.321, 2.375, 1.257], [8.306, 8.108, 4.818], [5.213, 9.355, 5.784], [3.26, 2.258, 4.778], [0.695, 4.251, 2.563], [2.383, 1.541, 7.228], [5.634, 5.344, 8.257], [6.785, 7.708, 7.349], [9.926, 1.808, 7.122], [8.758, 9.547, 7.443], [4.157, 6.69, 10.118], [3.413, 7.436, 2.178], [3.783, 3.717, 9.627], [5.427, 9.371, 0.958], [7.541, 3.68, 3.257], [2.764, 5.433, 8.099], [1.299, 6.802, 3.339], [5.653, 8.265, 3.598], [8.118, 0.11, 0.158], [2.048, 5.596, 0.715], [8.828, 4.293, 7.693], [7.809, 8.308, 1.943], [9.805, 4.778, 4.927], [6.835, 0.441, 2.963], [5.058, 4.512, 4.153], [7.314, 5.493, 5.775], [8.004, 2.856, 5.607]], "O": [[10.0, 1.896, 1.24], [3.181, 9.96, 9.844], [6.919, 1.832, 7.259], [4.121, 7.98, 7.748], [2.4, 4.81, 4.786], [5.981, 1.569, 4.905], [7.077, 6.671, 10.199], [2.119, 1.816, 2.353], [0.211, 5.636, 9.263], [10.128, 9.192, 3.005], [8.69, 2.522, 9.225], [4.241, 3.756, 6.615], [1.34, 8.735, 1.064], [5.143, 1.648, 9.996], [8.699, 0.433, 5.012], [3.132, 7.731, 4.607], [10.044, 2.231, 3.823], [9.754, 6.768, 1.567], [5.594, 9.925, 8.534], [7.178, 6.095, 3.185], [0.471, 9.501, 5.601], [4.971, 6.555, 5.847]], "Si": [[3.534, 1.614, 3.16], [1.046, 1.757, 8.245], [3.811, 3.951, 5.031], [8.964, 3.34, 4.347], [7.556, 4.054, 1.407], [8.297, 8.064, 6.652], [9.154, 9.664, 9.118], [4.781, 0.096, 9.87], [8.591, 1.705, 0.446], [6.199, 6.167, 6.871], [9.483, 9.313, 4.459], [5.638, 10.198, 4.282], [9.64, 0.353, 6.382], [1.695, 9.306, 9.755], [2.242, 4.495, 9.498], [6.615, 4.925, 4.239], [0.132, 7.097, 8.537], [5.468, 8.84, 7.391], [4.906, 3.051, 0.595], [8.361, 7.379, 0.629], [5.682, 5.845, 9.93], [9.598, 4.089, 9.199], [0.362, 5.27, 1.227], [0.604, 7.946, 2.251], [7.054, 9.767, 1.461], [8.414, 2.664, 7.323], [0.661, 2.52, 2.449], [8.959, 5.346, 6.35], [1.024, 5.172, 4.015], [7.296, 7.677, 3.461], [4.676, 7.9, 5.031], [4.191, 4.428, 8.064], [6.497, 2.12, 2.758], [4.521, 8.817, 2.316], [3.184, 7.005, 8.63]]}}, "run_times": ["melt and quench on the learned potential PET-MAD-S 1.6, 6 runs (97 to 102 atoms): 4,701 to 6,117 s each on 4 vCPUs (AMD EPYC).", "r²SCAN+rVV10 relaxation in VASP, 6 runs (97 to 102 atoms): 152 to 360 s each on 16 vCPUs (AMD EPYC, Intel Xeon).", "r²SCAN response to a field in VASP, 4 runs (97 to 99 atoms): 485 to 729 s each on 16 vCPUs (AMD EPYC, Intel Xeon).", "r²SCAN+rVV10 force constants in VASP, 4 runs (97 to 99 atoms): 386 to 609 s each on 16 vCPUs (AMD EPYC, Intel Xeon).", "r²SCAN+rVV10 elastic constants in VASP, 6 runs (97 to 102 atoms): 455 to 606 s each on 16 vCPUs (AMD EPYC, Intel Xeon).", "HSE06 levels in VASP, 4 runs (97 to 99 atoms): 71 to 121 s each on 16 vCPUs (AMD EPYC, Intel Xeon).", "r²SCAN optical spectrum in VASP, 4 runs (97 to 99 atoms): 333 to 438 s each on 16 vCPUs (AMD EPYC, Intel Xeon)."]}